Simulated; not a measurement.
{"formula": "MgMn4Si8O22", "space_group": "P1", "property": "Bader charges", "method": {"name": "r²SCAN+U (U = 1.7 eV on Mn), with Bader's analysis of the density", "program": "our DFT code", "known_error": "In our tests on over 100 crystals, our DFT code's and VASP's mean charges of an element differed by 0.01 e in the median, and by about 0.3 e at most, in perchlorates, where our DFT code's match a calculation with all the electrons."}, "notes": ["Sites are numbered by element in the order of the structure's list, and are given only where an element's atoms differ by 0.05 e or more.", "A Bader charge is not an oxidation state: in a salt it's usually smaller, and in an alloy it also counts how the atoms share the space.", "Our own script averages the atoms' charges, and gives any maximum of the density on a bond between two like atoms of a non-metal or metalloid to those atoms.", "The remaining notes are on the crystal's structure and ground state.", "In our tests on oxides, the gap in r²SCAN with a U missed measured ones by 0.5 eV on average, and was about as often too wide as too narrow.", "r²SCAN+U can choose the wrong magnetic order, or give one to a crystal that really has none."], "structure": {"cell": {"a": 7.081, "b": 7.594, "c": 8.627, "alpha": 96.96, "beta": 102.37, "gamma": 108.92}, "sites": [["Mg", "1a", -0.0007, -0.0003, 0], ["Mn", "1a", 0.0402, 0.3747, 0.523], ["Mn", "1a", 0.2972, 0.0973, 0.7667], ["Mn", "1a", 0.5021, 0.3798, 0.5414], ["Mn", "1a", 0.7827, 0.1341, 0.7434], ["Si", "1a", 0.1038, 0.9699, 0.3775], ["Si", "1a", 0.1982, 0.5445, 0.9033], ["Si", "1a", 0.3709, 0.7774, 0.5338], ["Si", "1a", 0.3986, 0.1521, 0.185], ["Si", "1a", 0.6283, 0.5272, 0.9321], ["Si", "1a", 0.6768, 0.9836, 0.3558], ["Si", "1a", 0.915, 0.7227, 0.7449], ["Si", "1a", 0.9242, 0.3743, 0.1174], ["O", "1a", 0.0807, 0.359, 0.7543], ["O", "1a", 0.1111, 0.5227, 0.0608], ["O", "1a", 0.1439, 0.7165, 0.8274], ["O", "1a", 0.1486, 0.7947, 0.4467], ["O", "1a", 0.1802, 0.9956, 0.2133], ["O", "1a", 0.2291, 0.1659, 0.515], ["O", "1a", 0.2983, 0.1621, 0.0037], ["O", "1a", 0.3195, 0.5629, 0.567], ["O", "1a", 0.4459, 0.5979, 0.9613], ["O", "1a", 0.4742, 0.3386, 0.3229], ["O", "1a", 0.4791, 0.9482, 0.6915], ["O", "1a", 0.5186, 0.8122, 0.4109], ["O", "1a", 0.5507, 0.3592, 0.7699], ["O", "1a", 0.5571, 0.0373, 0.1977], ["O", "1a", 0.7346, 0.4577, 0.0852], ["O", "1a", 0.7792, 0.1692, 0.5051], ["O", "1a", 0.7821, 0.5558, 0.5918], ["O", "1a", 0.8049, 0.7137, 0.8998], ["O", "1a", 0.8544, 0.1726, 0.9926], ["O", "1a", 0.8575, 0.9163, 0.3138], ["O", "1a", 0.9645, 0.9446, 0.7394], ["O", "1a", 0.9893, 0.3545, 0.3008]], "relaxed_in": "r²SCAN+U (U = 1.7 eV on Mn)", "starting_structure": "a calculated one from the Materials Project"}, "values": {"mean_charges_e": {"Mg": 1.76, "Mn": 1.73, "Si": 3.33, "O": -1.61}, "charges_of_unlike_sites_e": {"Mn1": 1.88, "Mn2": 1.58, "Mn3": 1.89, "Mn4": 1.58, "O1": -1.52, "O2": -1.68, "O3": -1.69, "O4": -1.69, "O5": -1.71, "O6": -1.54, "O7": -1.62, "O8": -1.5, "O9": -1.68, "O10": -1.44, "O11": -1.58, "O12": -1.68, "O13": -1.53, "O14": -1.68, "O15": -1.68, "O16": -1.5, "O17": -1.5, "O18": -1.71, "O19": -1.63, "O20": -1.68, "O21": -1.63, "O22": -1.49}, "mean_basin_volumes_Å3": {"Mg": 5.0, "Mn": 9.8, "Si": 2.8, "O": 16.0}}, "ground_state": {"method": "r²SCAN+U", "program": "our DFT code", "energy_above_hull_meV_per_atom": 73, "magnetic_order": "ferrimagnetic"}, "run_times": {"this_property": ["Our DFT code, r²SCAN+U single point with Bader charges (35 atoms, 96 k-points, spin-polarised): 3.5 min on 16 vCPUs (Intel Xeon)."]}}